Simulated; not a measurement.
{"formula": "Co3MnO8", "space_group": "P6_3mc", "property": "lattice thermal conductivity", "of": {"temperature_K": 300}, "method": {"name": "the phonons' Boltzmann equation with three-phonon, four-phonon and isotope scattering but none by spins, and wave-like tunnelling between branches, on forces from r²SCAN+U", "program": "The DFT code, phono3py 4.13 and FourPhonon 1.3, with our own scripts for the force constants", "known_error": "Our test against measurement left out runs that failed such a check."}, "notes": ["The forces are those of the antiferromagnetic state that was calculated, at 0 K. Heat that the spins carry is left out, and so is their scattering of phonons. That scattering would lower the lattice's part, above all where the spins are disordered. In our test at 300 K, MnF₂, MnO and MnTe, and NiO and Fe₂O₃ with a U, came out at 0.7 to 1.4 times their measured conductivities, but Cr₂O₃ at 3.4 times.", "The crystal is taken as perfectly ordered, and any mixing of its elements on one kind of site, as in a solid solution, would usually lower the conductivity, and greatly if their masses differ widely.", "An element's sites are numbered in the order in which the structure lists them.", "Wavevectors q are in the reciprocal axes of the conventional cell.", "The remaining notes are on the crystal's structure and ground state.", "In our tests on oxides, the gap in r²SCAN with a U missed measured ones by 0.5 eV on average, and was about as often too wide as too narrow.", "r²SCAN+U can choose the wrong magnetic order, or give one to a crystal that really has none."], "caution": "Some of these results are doubtful; see the notes after them.", "structure": {"cell": {"a": 5.559, "c": 8.557}, "sites": [["Co", "6c", 0.1673, 0.8327, 0], ["Mn", "2b", "1/3", "2/3", 0.2747], ["O", "2a", 0, 0, 0.1122], ["O", "2b", "1/3", "2/3", 0.8881], ["O", "6c", 0.1651, 0.8349, 0.3943], ["O", "6c", 0.4808, 0.5192, 0.1285]], "relaxed_in": "r²SCAN+U (U = 2.3 eV on Co and 1.7 eV on Mn)", "starting_structure": "a calculated one from the Materials Project"}, "values": {"conductivity_W_per_m_K": null}, "ground_state": {"method": "r²SCAN+U", "program": "dft", "energy_above_hull_meV_per_atom": 153, "magnetic_order": "antiferromagnetic"}, "notes_on_the_results": {"notes": ["The conductivity isn't settled, since the fitted force constants miss the cubic forces by 29.9%, where the limit is 25%. That is a failure of the fit, which in a magnet or a metal can come of the electrons changing their state as the atoms move.", "The solution itself came to 25.1 W/(m K), as a mean over directions. That and the figures below may be far off, and count as no values. The force constants were fitted to the forces in 58 randomly displaced supercells, with Born charges found by perturbation theory with PBEsol+U, on the crystal as relaxed in that, with a U of 3.32 eV on Co and 3.9 eV on Mn.", "By direction, the solution came to 26.0 W/(m K) in the plane of a and b, and 23.3 along c.", "The heat capacity is 2.95 MJ/(m³ K). In displacements as large as classical thermal motion's, the cubic forces are 13% of the harmonic ones. The strongest bonds set that figure, which says little of a loosely held atom. Over all the modes, most of which carry little heat, the phonons' widths are on average 0.7% of their frequencies. Four-phonon collisions make 1% of the scattering of those that carry the heat.", "Half of the heat is carried by phonons below 89 cm⁻¹, and nine tenths below 180, in a spectrum that reaches 730. Half is carried by free paths of over 92 nm, in modes that hold 0.94% of the heat capacity. Half is carried by phonons that are faster than 4.0 km/s, and half by those that live longer than 21 ps. These medians follow whichever modes still carry the heat, so more scattering can raise them.", "By frequency, 16% of the heat is carried below 50 cm⁻¹, and from there, in steps of 25 cm⁻¹, the shares are 17, 27, 13, 12, 6, 2, 1 and 2%, with 5% above 250. By branch, counted from the lowest at each wavevector, the first 6 carry 23, 23, 29, 6, 8 and 3%, and the other 66 together 9%.", "These are the 8 modes with the largest shares of the heat on this mesh of 245 wavevectors, each with its number of equivalent wavevectors, its frequency, speed and lifetime, and their joint share: branch 3 at q = (1/7, 0, 0), ×6, 75 cm⁻¹, 7.5 km/s, 45 ps, 8.5%; branch 3 at q = (1/7, 0, 1/5), ×12, 90 cm⁻¹, 7.0 km/s, 25 ps, 6.7%; branch 1 at q = (1/7, 0, 1/5), ×12, 50 cm⁻¹, 3.9 km/s, 65 ps, 5.4%; branch 2 at q = (1/7, 0, 1/5), ×12, 53 cm⁻¹, 4.2 km/s, 46 ps, 4.6%; branch 2 at q = (1/7, 0, 0), ×6, 43 cm⁻¹, 4.3 km/s, 66 ps, 4.2%; branch 3 at q = (0, 0, 1/5), ×2, 51 cm⁻¹, 6.5 km/s, 99 ps, 3.8%; branch 1 at q = (1/7, 0, 2/5), ×12, 73 cm⁻¹, 4.0 km/s, 45 ps, 3.2%; branch 1 at q = (1/7, 0, 0), ×6, 40 cm⁻¹, 4.1 km/s, 51 ps, 3.0%. The modes nearest Γ also stand for the longer waves that the mesh misses, so their shares, and those of the lowest frequencies, depend on the mesh.", "It would be 1% higher without four-phonon scattering, the same with one isotope of each element, and 1% lower by relaxation times, which treat every collision as resisting the flow. Tunnelling between modes gives 2% of it, or 0.39 W/(m K), which is left out of the shares of the heat above. Our own correction for the longest sound waves, which phono3py's mesh samples poorly, gives 16% of the conductivity. In grains of 100 nm, whose walls scatter every phonon, it is 12.1 W/(m K), or 48% as much. That includes 0.39 W/(m K) of tunnelling, which was calculated again with the walls' scattering added to the modes' widths. Of the heat in those grains, tunnelling aside, half is carried below 118 cm⁻¹ and nine tenths below 249, and the lowest three branches carry 59%. With tunnelling, the conductivity within such a grain is 12.9 W/(m K) along a, 12.9 along b and 10.6 along c.", "By the fitted force constants, the lowest optical mode at Γ is 123 cm⁻¹, moving the atoms mostly perpendicular to c, with 64% of its kinetic energy on Co and 34% on O (14% on O3); and the lowest mode of the waves that double the cell, at A, is 74 cm⁻¹, moving the atoms mostly perpendicular to c, with 52% of its kinetic energy on Co, 35% on O (14% on O3 and 12% on O4) and 13% on Mn. A mode can be low because its atoms are heavy, so these shares needn't show which atom is held most loosely.", "A separate calculation of its harmonic spectrum, by frozen waves, found no imaginary mode at its own wavevectors."]}, "run_times": {"this_property": ["Drawing of randomly displaced supercells: 3 s on 4 vCPUs (Intel Xeon).", "r²SCAN+U single point, 62 runs (spin-polarised): from 39 s (72 atoms, 2×2×2 k-mesh) to 6.9 min (120 atoms, 18 k-points) on 16 vCPUs (AMD EPYC), summing to 2.4 h.", "PBEsol+U single point, 4 runs (24 atoms, 48 k-points, spin-polarised): from 14 s (light settings) to 19 s on 4 vCPUs (AMD EPYC), summing to 65 s.", "PBEsol+U single point, 2 runs (24 atoms, spin-polarised): 20 s (245 k-points) and 23 s (288 k-points) on 16 vCPUs (AMD EPYC).", "PBEsol+U search for the lowest filling of the orbitals, 2 runs (24 atoms, 18 k-points, spin-polarised, light settings): 24 to 83 s each on 4 vCPUs (AMD EPYC).", "PBEsol+U relaxation (24 atoms, 108 k-points, spin-polarised, 6 steps): 22 s on 16 vCPUs (AMD EPYC).", "PBEsol+U single point with band energies, 2 runs (24 atoms, 245 k-points, spin-polarised): 26 s (bands at 31 k-points) and 41 s (bands at 106 k-points) on 16 vCPUs (AMD EPYC).", "PBEsol+U DFPT permittivity and Born charges with their ground state (24 atoms, 144 k-points, 144-point k-mesh for the field's response in a reduced basis, spin-polarised): 7.5 min on 16 vCPUs (AMD EPYC).", "phono3py and FourPhonon, phonon Boltzmann transport with three-phonon scattering and randomly sampled four-phonon processes, after a fit of force constants to given forces (24 atoms, 245 three-phonon q-points): 4.5 min on 16 vCPUs (Intel Xeon).", "Together these used 42 vCPU-hours."]}}